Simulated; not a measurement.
{"formula": "Au3SbS3", "space_group": "R3c", "property": "dielectric response", "method": {"name": "r²SCAN perturbation theory, at 0 K", "program": "dft", "known_error": "In our tests against measurements, in r²SCAN, electronic permittivities over 5, in transition metals' compounds, were typically 16% too high (12 crystals), and static ones under 20 in those compounds were 13% off (10, mostly measured at room temperature)."}, "notes": ["The indices and the reflectance, at normal incidence, hold well below the gap and above the vibrations, and the polarisability is by Clausius and Mossotti's relation. A single permittivity is a mean over directions, and the single index and the reflectance follow from the mean electronic permittivity. The principal indices are listed lowest first, and the birefringence is their spread.", "Tensors have x along a and y in the plane of a and b, and a Born tensor is that of the atom at its site's listed position, with a row for each direction of the field.", "The listed frequencies are harmonic, at Γ and transverse, with each degenerate set given once. Stability away from Γ wasn't calculated.", "The static permittivity is for a cell that keeps its shape, so it leaves out any part from a piezoelectric strain.", "The values leave out spin–orbit coupling.", "The remaining notes are on the crystal's structure and ground state.", "The gap in r²SCAN is typically 20 to 30% too narrow, by our tests."], "caution": "Some of these results are doubtful; see the notes after them.", "structure": {"cell": {"a": 10.952, "c": 9.267}, "sites": [["Au", "18b", 0.0628, 0.281, 0], ["Sb", "6a", 0, 0, 0.3147], ["S", "18b", 0.2102, 0.4445, 0.831]], "relaxed_in": "r²SCAN", "starting_structure": "a guess, made by putting other elements into another crystal's structure, and relaxing or resizing it with learned potentials"}, "values": {"static_permittivity": 12.3, "electronic_permittivity": 9.76, "ionic_permittivity": 2.55, "refractive_index": 3.12, "principal_refractive_indices": [3.118, 3.127, 3.127], "birefringence": 0.008, "reflectance_below_the_gap": 0.265, "electronic_polarisability_Å3_per_formula_unit": 28.5, "static_permittivity_tensor": [[12.6, 0, 0], [0, 12.6, 0], [0, 0, 11.7]], "electronic_permittivity_tensor": [[9.78, 0, 0], [0, 9.78, 0], [0, 0, 9.72]], "born_charges_e": [{"site": "Au", "mean": 0.13, "tensor": [[0.2, 0.15, -0.08], [0.16, -0.05, -0.57], [-0.16, -0.73, 0.24]]}, {"site": "Sb", "mean": 3.39, "tensor": [[3.64, 0.21, 0], [-0.21, 3.64, 0], [0, 0, 2.89]]}, {"site": "S", "mean": -1.26, "tensor": [[-0.69, -0.33, -0.32], [-0.2, -1.89, -0.77], [-0.07, -0.38, -1.21]]}], "infrared_active_frequencies_cm-1": [34, 48, 51, 55, 62, 66, 73, 96, 104, 105, 228, 243, 260, 315, 322, 335, 340, 345, 351], "permittivity_that_each_adds": [0.01, 0.0, 0.0, 0.13, 0.19, 0.43, 0.06, 0.63, 0.12, 0.05, 0.07, 0.11, 0.19, 0.38, 0.01, 0.07, 0.02, 0.01, 0.07], "other_optical_frequencies_cm-1": [44, 46, 64, 112, 246, 333, 358], "highest_polar_longitudinal_frequency_cm-1": 356}, "ground_state": {"method": "r²SCAN", "program": "dft", "energy_above_hull_meV_per_atom": 3, "magnetic_order": "none"}, "notes_on_the_results": {"notes": ["The k-mesh may be coarse for the vibrations. It wasn't refined further, since a small error in their forces would change the static permittivity by under 4%.", "Of the 2.55 that the ions add to the mean permittivity, 0.63 comes from the vibration at 96 cm⁻¹ (kinetic energy 49% Sb, 37% Au and 13% S), 0.43 from that at 66 cm⁻¹ (75% Au and 17% Sb) and 0.38 from that at 315 cm⁻¹ (84% S and 13% Au). The lowest vibration that adds 0.1 or more is at 55 cm⁻¹ (90% Au), and adds 0.13. The polar vibrations' mean frequency, weighted by what each adds and taken over inverse squares, is 93 cm⁻¹.", "The lowest optical vibration's kinetic energy is 87% Au, and the highest one's 85% S and 13% Au.", "The remaining notes are on the crystal's structure and ground state.", "Learned potentials relaxed some other structures of this formula and put them higher, and DFT didn't calculate them, so one may still be lower."]}, "run_times": {"this_property": ["r²SCAN DFPT Γ-point phonons, permittivity and Born charges with their ground state (14 atoms, 54 k-points, further k-points of its own for the field's response): 61 s on 16 vCPUs (AMD EPYC)."]}}